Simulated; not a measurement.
{"material": "amorphous Hf₆₇Al₂₃La₅Si₅ oxide", "family": "amorphous high-κ oxides", "design": {"base": "Hf", "second": "Al", "second_percent": 23, "third": "Si", "third_percent": 5, "fourth": "La", "fourth_percent": 5, "nitrogen": 0}, "nominal_atomic_percent": {"Al": 8.04, "Hf": 23.43, "La": 1.75, "O": 65.03, "Si": 1.75}, "method": "One cell of this glass, which learned potentials quenched from the melt and DFT then relaxed. One cell's values scatter about the glass's. Springs kept the hot anions from pairing. So fast a quench leaves more disorder than a real glass has, and the composition may really crystallise or unmix. VASP then calculated the cells in r²SCAN+rVV10 at one k-point, without spin. A cell counts as relaxed if no force is over 0.15 eV/Å. A learned potential proposes how the ions follow a strain or a field, and directions in which it slides are pinned. That can leave one cell's modulus a fifth too high. The moduli are Voigt's averages, an upper bound. Neighbours are counted within 1.32 times the cation's usual distance to its three nearest anions, and their means are over the cations. The mean bond length averages each kind of bond's median. The formation energy is from the elements' crystals and molecules, whose runs had their own cutoff and k-meshes, with no correction. The electrons' responses are plain r²SCAN's. The spectrum is of independent electrons on a finer mesh, with the empty bands raised by HSE06's shift. Tauc's line is fitted where α is 30,000 to 200,000 per cm, and no gap is given where it ends well below the cells' lowest transitions. The index is at 633 nm, from ε∞ in a finite field, with that spectrum's dispersion.", "check_against_measurements": {"summary": "Against measurements on dense films and bulk glasses of oxides and oxynitrides, this method's mean error, and its root-mean-square error in a change, were: density 1% low and 5% (45 cases); Young's modulus 18% low and 21% (29 cases); index 1% high and 3% (34 cases); dielectric constant κ 3% low and 37% (76 cases); Tauc gap 13% low and 23% (31 cases, and 1 with no value). Over amorphous materials of all sorts, they were 1% high and 2% for 50 bond lengths, and 1% high and 13% for 53 coordination numbers. No formation energy or thermal conductivity was compared.", "properties": {"density": {"bar": "met", "least_change_taken_as_resolved": "12%"}, "Young's modulus": {"bar": "missed, with an error in a change of 21% (23% among films), against a bar of 11% and 64% for predicting no change", "least_change_taken_as_resolved": "26%"}, "refractive index": {"bar": "missed, with an error in a change of 4.1% among films, against a bar of 3.5% and 19% for predicting no change", "least_change_taken_as_resolved": "7%"}, "dielectric constant κ": {"bar": "missed, with an error in a change of 37% (45% among films), against a bar of 15% and 90% for predicting no change", "least_change_taken_as_resolved": "57%"}, "Tauc gap": {"bar": "missed, with an error in a change of 23%, against a bar of 9% and 39% for predicting no change", "least_change_taken_as_resolved": "26%"}, "mean bond length": {"bar": "missed, with an error in a change of 2.7% among films, against a bar of 2% and 22% for predicting no change", "least_change_taken_as_resolved": "4%"}, "mean coordination number": {"bar": "missed, with an error in a change of 13% (15% among films), against a bar of 10% and 69% for predicting no change", "least_change_taken_as_resolved": "17%"}}}, "atoms_in_the_cell": {"Al": 8, "Hf": 24, "La": 2, "O": 65, "Si": 1}, "density_g_per_cm3": 7.941, "youngs_modulus_gpa": 143.659, "mean_coordination": 5.971, "mean_bond_length_angstrom": 2.079, "formation_energy_ev_per_atom": -3.597, "static_dielectric_constant": 15.949, "refractive_index": 2.002, "tauc_gap_ev": 5.56, "bulk_modulus_gpa": 124.396, "shear_modulus_gpa": 54.935, "electronic_dielectric_constant": 3.903, "hse06_gap_between_levels_at_gamma_ev": 5.537, "failures": [], "structure_from_the_learned_potential": {"cubic_cell_side_angstrom": 10.718, "positions_angstrom": {"Al": [[4.338, 2.494, 6.334], [8.759, 2.625, 2.255], [5.89, 7.491, 7.046], [9.091, 3.277, 7.498], [5.037, 0.255, 4.317], [1.178, 7.653, 6.58], [1.409, 4.977, 3.37], [3.808, 5.935, 2.918]], "Hf": [[4.352, 2.791, 10.229], [3.73, 5.671, 6.118], [6.069, 7.671, 3.684], [0.135, 0.004, 6.062], [1.274, 2.592, 0.54], [3.107, 8.144, 9.049], [9.299, 4.898, 0.054], [5.015, 0.231, 8.2], [1.062, 3.032, 6.171], [1.265, 4.975, 8.844], [8.877, 8.293, 4.994], [0.928, 7.457, 1.607], [8.508, 8.106, 0.476], [7.888, 1.562, 10.246], [8.028, 9.633, 7.889], [2.553, 1.94, 3.382], [8.743, 6.294, 7.745], [0.035, 10.463, 2.817], [7.947, 1.665, 5.36], [9.261, 5.055, 4.155], [6.241, 4.087, 8.121], [2.98, 8.848, 4.428], [7.2, 10.511, 2.311], [5.958, 3.44, 2.74]], "La": [[3.453, 10.235, 0.912], [5.51, 6.201, 0.212]], "O": [[5.575, 5.599, 2.866], [3.098, 4.971, 4.186], [0.104, 6.237, 3.327], [7.107, 0.484, 8.641], [8.066, 6.681, 4.088], [0.861, 1.132, 4.546], [4.747, 4.713, 9.306], [4.575, 2.307, 8.091], [6.885, 8.222, 1.678], [9.131, 0.976, 2.947], [4.085, 7.665, 3.03], [4.982, 9.197, 4.774], [3.21, 2.018, 1.104], [3.263, 0.096, 3.888], [9.398, 1.837, 8.77], [3.292, 9.984, 8.52], [10.188, 10.219, 8.109], [4.504, 8.154, 10.418], [0.383, 4.215, 4.719], [9.987, 9.031, 1.662], [8.662, 10.433, 6.032], [5.036, 0.887, 6.071], [6.5, 2.893, 9.819], [10.176, 7.383, 6.422], [2.428, 3.363, 9.719], [5.468, 6.745, 5.426], [7.988, 10.428, 0.419], [10.428, 9.41, 4.496], [8.879, 4.898, 6.261], [8.966, 4.435, 2.154], [8.49, 8.195, 9.163], [2.838, 2.484, 5.425], [9.784, 2.17, 6.085], [1.864, 8.229, 0.014], [9.458, 2.593, 0.561], [2.324, 5.951, 1.967], [10.179, 5.951, 9.076], [1.667, 6.942, 8.131], [7.121, 2.066, 1.641], [1.704, 8.944, 2.819], [0.095, 3.771, 7.819], [4.586, 2.391, 3.566], [2.37, 7.101, 5.387], [7.724, 7.929, 6.606], [7.709, 6.188, 0.054], [0.565, 4.477, 0.043], [7.386, 2.694, 6.932], [5.021, 3.92, 1.111], [5.271, 10.46, 2.35], [5.967, 9.162, 7.735], [2.328, 4.533, 7.041], [0.824, 0.957, 10.098], [1.394, 3.405, 2.497], [8.319, 4.35, 8.777], [1.358, 0.855, 1.943], [7.948, 3.254, 3.98], [4.824, 0.747, 10.167], [1.072, 1.295, 7.45], [7.507, 9.187, 3.871], [9.973, 6.717, 0.796], [5.083, 4.109, 6.296], [6.67, 6.111, 7.959], [6.689, 0.888, 4.063], [1.655, 9.349, 6.166], [4.195, 7.081, 7.595]], "Si": [[0.061, 0.919, 8.713]]}}, "structure_relaxed_by_dft": {"cubic_cell_side_angstrom": 10.692, "positions_angstrom": {"Al": [[4.34, 2.491, 6.309], [8.746, 2.607, 2.25], [5.869, 7.479, 7.021], [9.064, 3.28, 7.469], [5.034, 0.255, 4.284], [1.173, 7.631, 6.554], [1.386, 4.974, 3.368], [3.793, 5.912, 2.906]], "Hf": [[4.335, 2.793, 10.214], [3.716, 5.656, 6.103], [6.058, 7.644, 3.676], [0.135, 10.692, 6.05], [1.254, 2.587, 0.55], [3.086, 8.135, 9.011], [9.279, 4.88, 0.049], [5.016, 0.247, 8.189], [1.059, 3.022, 6.158], [1.269, 4.955, 8.824], [8.863, 8.251, 4.97], [0.909, 7.442, 1.612], [8.495, 8.092, 0.458], [7.86, 1.56, 10.223], [8.006, 9.603, 7.853], [2.565, 1.949, 3.364], [8.721, 6.298, 7.748], [0.049, 10.438, 2.824], [7.904, 1.638, 5.371], [9.217, 5.023, 4.16], [6.22, 4.093, 8.102], [2.981, 8.83, 4.412], [7.198, 10.464, 2.295], [5.972, 3.434, 2.74]], "La": [[3.438, 10.201, 0.9], [5.502, 6.2, 0.217]], "O": [[5.567, 5.589, 2.859], [3.082, 4.951, 4.177], [0.084, 6.243, 3.335], [7.094, 0.487, 8.607], [8.027, 6.646, 4.077], [0.857, 1.128, 4.536], [4.707, 4.713, 9.286], [4.559, 2.308, 8.069], [6.881, 8.197, 1.669], [9.109, 0.964, 2.941], [4.07, 7.641, 3.022], [4.973, 9.176, 4.769], [3.21, 2.03, 1.127], [3.256, 0.105, 3.883], [9.376, 1.845, 8.756], [3.28, 9.993, 8.538], [10.15, 10.199, 8.091], [4.488, 8.146, 10.382], [0.368, 4.209, 4.709], [9.952, 9.01, 1.676], [8.645, 10.396, 6.007], [5.067, 0.894, 6.048], [6.484, 2.903, 9.79], [10.142, 7.372, 6.421], [2.408, 3.332, 9.698], [5.446, 6.721, 5.412], [7.978, 10.383, 0.388], [10.417, 9.375, 4.494], [8.849, 4.884, 6.252], [8.926, 4.419, 2.148], [8.493, 8.162, 9.116], [2.838, 2.473, 5.413], [9.747, 2.16, 6.062], [1.858, 8.187, 0.014], [9.454, 2.578, 0.564], [2.301, 5.934, 1.967], [10.17, 5.94, 9.058], [1.661, 6.923, 8.1], [7.115, 2.049, 1.62], [1.706, 8.944, 2.799], [0.091, 3.759, 7.799], [4.602, 2.382, 3.573], [2.355, 7.076, 5.357], [7.688, 7.907, 6.575], [7.7, 6.177, 0.025], [0.568, 4.473, 0.051], [7.357, 2.699, 6.929], [5.034, 3.907, 1.112], [5.262, 10.414, 2.348], [5.945, 9.148, 7.709], [2.329, 4.509, 7.03], [0.823, 0.937, 10.088], [1.366, 3.401, 2.502], [8.307, 4.349, 8.755], [1.359, 0.864, 1.936], [7.923, 3.237, 3.979], [4.85, 0.764, 10.156], [1.07, 1.295, 7.436], [7.494, 9.158, 3.861], [9.944, 6.702, 0.789], [5.075, 4.106, 6.278], [6.642, 6.112, 7.951], [6.688, 0.876, 4.027], [1.662, 9.323, 6.162], [4.179, 7.076, 7.574]], "Si": [[0.061, 0.918, 8.699]]}}, "run_times": ["melt and quench on the learned potential PET-MAD-S 1.6 (with VASP's single points, to correct its pressure), 6 runs (100 to 103 atoms): 6,506 to 8,833 s each on 4 vCPUs (AMD EPYC).", "r²SCAN+rVV10 relaxation in VASP, 6 runs (100 to 103 atoms): 323 to 444 s each on 16 vCPUs (AMD EPYC, Intel Xeon).", "r²SCAN response to a field in VASP, 4 runs (100 to 103 atoms): 1,089 to 2,849 s each on 16 vCPUs (AMD EPYC, Intel Xeon).", "r²SCAN+rVV10 force constants in VASP, 4 runs (100 to 103 atoms): 599 to 910 s each on 16 vCPUs (AMD EPYC).", "r²SCAN+rVV10 elastic constants in VASP, 6 runs (100 to 103 atoms): 1,225 to 1,561 s each on 16 vCPUs (AMD EPYC, Intel Xeon).", "HSE06 levels in VASP, 4 runs (100 to 103 atoms): 173 to 785 s each on 16 vCPUs (AMD EPYC, Intel Xeon).", "r²SCAN optical spectrum in VASP, 4 runs (100 to 103 atoms): 504 to 1,201 s each on 16 vCPUs (AMD EPYC, Intel Xeon)."]}